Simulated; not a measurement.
{"formula": "C15H16O2", "space_group": "P2_1", "property": "band gap", "method": {"name": "HSE06, without phonons or spin–orbit coupling, but for the values that name the coupling", "program": "dft", "known_error": "In our tests on crystals of molecules or rare-gas atoms, HSE06's gap was 2 to 4.6 eV narrower than our G₀W₀'s and 3.8 narrower than one measured band gap, though 0.3 above one edge of absorption."}, "notes": ["HSE06's band edges were sought on its k-mesh, at points where the ground state's bands lie at or near their edges, and where its own levels pointed to a narrower gap. So a place that symmetry doesn't fix is usually taken from those bands, and is only rough.", "Coordinates of k are in the reciprocal axes of the conventional cell."], "structure": {"cell": {"a": 8.103, "b": 7.51, "c": 8.835, "beta": 104.47}, "sites": [["C", "2a", 0.0148, 0, 0.2839], ["C", "2a", 0.0453, 0.5598, 0.8845], ["C", "2a", 0.1019, 0.5133, 0.4712], ["C", "2a", 0.1364, 0.7372, 0.8677], ["C", "2a", 0.1358, 0.5262, 0.6462], ["C", "2a", 0.2, 0.4374, 0.9732], ["C", "2a", 0.2286, 0.6904, 0.7384], ["C", "2a", 0.2346, 0.2997, 0.8603], ["C", "2a", 0.2663, 0.5362, 0.4191], ["C", "2a", 0.2813, 0.7478, 0.0152], ["C", "2a", 0.292, 0.4026, 0.7361], ["C", "2a", 0.3543, 0.5643, 0.9951], ["C", "2a", 0.3683, 0.2926, 0.6278], ["C", "2a", 0.3792, 0.5709, 0.8255], ["C", "2a", 0.4045, 0.3974, 0.4904], ["H", "2a", 0.0086, 0.6141, 0.4161], ["H", "2a", 0.0556, 0.0666, 0.0539], ["H", "2a", 0.0424, 0.3841, 0.4343], ["H", "2a", 0.0528, 0.8525, 0.8412], ["H", "2a", 0.1783, 0.379, 0.0793], ["H", "2a", 0.2381, 0.7621, 0.1223], ["H", "2a", 0.2377, 0.5321, 0.2917], ["H", "2a", 0.2545, 0.8041, 0.6711], ["H", "2a", 0.2799, 0.1831, 0.5842], ["H", "2a", 0.3138, 0.6705, 0.4514], ["H", "2a", 0.369, 0.8562, 0.0094], ["H", "2a", 0.4172, 0.3009, 0.401], ["H", "2a", 0.4658, 0.5221, 0.0851], ["H", "2a", 0.4858, 0.2302, 0.6949], ["H", "2a", 0.4718, 0.9632, 0.4716], ["H", "2a", 0.5081, 0.6028, 0.8176], ["O", "2a", 0.1564, 0.9505, 0.3516], ["O", "2a", 0.22, 0.1395, 0.8679]], "relaxed_in": "r²SCAN+rVV10", "starting_structure": "a measured one from the Crystallography Open Database"}, "values": {"band_gap_eV": 4.85, "gap_type": "indirect, but nearly direct", "valence_top_at": "zone-boundary point k = (0.5, 0, 0)", "conduction_bottom_at": "Γ", "least_direct_gap_eV": 4.87, "least_direct_gap_at": "near k = (0.3, 0, −0.13)", "band_gap_with_spin_orbit_eV": 4.85}, "ground_state": {"method": "r²SCAN+rVV10", "program": "dft", "energy_above_hull_meV_per_atom": 179, "band_gap_eV": 3.53, "magnetic_order": "none"}, "notes_on_the_results": {"notes": ["Spin–orbit coupling doesn't change the gap in r²SCAN on this structure, and so is taken not to change HSE06's."]}, "run_times": {"this_property": ["HSE06 single point with band energies (66 atoms, 12 k-points, bands at 8 k-points): 69 s on 16 vCPUs (Intel Xeon).", "r²SCAN single point, 2 runs (66 atoms): 13 s (3×3×3 k-mesh) and 30 s (80 k-points) on 16 vCPUs (Intel Xeon).", "r²SCAN single point with band energies, 2 runs (66 atoms, 3×3×3 k-mesh): 16 s (bands at 27 k-points) and 23 s (bands at 57 k-points) on 16 vCPUs (AMD EPYC).", "r²SCAN+SOC single point with band energies (66 atoms, 3×3×3 k-mesh, with a search for the band edges over many further k-points): 1.8 min on 16 vCPUs (AMD EPYC).", "Together these used 70 vCPU-minutes.", "Of these, the runs added for a study of the band edges with spin–orbit coupling (methods run: r²SCAN, r²SCAN+SOC) used 51 vCPU-minutes.", "A calculation may also rest on runs that weren't added for it."]}}